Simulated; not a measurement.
{"formula": "Y2Ni2Zn3", "space_group": "C2/m", "property": "orbital make-up of the electronic states", "method": {"name": "r²SCAN, with Löwdin's projections of the states", "program": "our DFT code", "known_error": "In our tests on 61 crystals, our DFT code and VASP agreed within 0.05 eV on a centre and 1 point on a share nine times in ten, but another choice of orbitals often changes a share by 10 to 60% of itself, and typically moves a centre by 0.1 eV, or by 0.3 for an early metal's d and 0.7 for a metal's p."}, "notes": ["Our DFT code projects the states on free atoms' orbitals, made orthogonal by Löwdin's method, and our own script averages over energy, so counts and shares are approximate.", "A shell's centre is the mean energy of the middle 80% of its filled states, over all its element's atoms, and its marks are the means around their 10% and 90% points. Its count includes its share of the bonds, so a formally empty shell has one too.", "In our tests against measurement (in arXiv:1505.05245 and arXiv:2007.11150), r²SCAN put the d states of Zn and Cd 1.6 to 3.2 eV too high.", "Energies are from the Fermi level, and states are counted down to −12 eV, or −17 for Y 4d and Zn 3d. A shell may have gaps between its marks, so its centre is a mean and needn't be a level. Weight in a distant band can pull a mark far out, and the centre too.", "Densities of states are of both spins, and are converged to about 5%, except beside narrow peaks and in dips. Those at the Fermi level are averaged over about 0.1 eV, so beside a steep edge they take in its tail.", "The rest of the states lies in shells that aren't named, such as most elements' outer s, or in no orbital, as between the atoms. Most metals' empty p shells aren't projected on, so their neighbours' counts and shares take in part of that weight.", "The d shell of Y is wide enough to take in part of the neighbours' states, so its weight in the filled states and at the Fermi level can be too high."], "structure": {"cell": {"a": 9.502, "b": 4.003, "c": 6.901, "beta": 114.17}, "sites": [["Y", "4i", 0.3587, 0, 0.2307], ["Ni", "4i", 0.3659, 0, 0.8059], ["Zn", "2a", 0, 0, 0], ["Zn", "4i", 0.1397, 0, 0.4397]], "relaxed_in": "r²SCAN", "starting_structure": "a calculated one from the Open Quantum Materials Database"}, "values": {"filled_shells": {"Y 4d": {"electrons_per_atom": 2.5, "centre_eV": -2.28, "lower_mark_eV": -5.7, "upper_mark_eV": -0.4}, "Ni 3d": {"electrons_per_atom": 9.0, "centre_eV": -1.92, "lower_mark_eV": -2.8, "upper_mark_eV": -1.1}, "Zn 3d": {"electrons_per_atom": 9.9, "centre_eV": -7.39, "lower_mark_eV": -7.7, "upper_mark_eV": -7.1}}, "states_at_the_fermi_level_per_eV_per_atom": 0.49, "mean_states_per_eV_per_atom_in_ranges_from_the_fermi_level": {"−1.5 to 0 eV": 0.68, "−0.3 to 0 eV": 0.49, "0 to 0.3 eV": 0.51, "0 to 1.5 eV": 0.54}, "shares_at_the_fermi_level_percent": {"Y 4d": 43, "Ni 3d": 21, "Zn 3d": 1, "the rest": 36}, "states_at_the_fermi_level_per_eV_per_atom_of_its_element": {"Y 4d": 0.74, "Ni 3d": 0.36, "Zn 3d": 0.011}}, "ground_state": {"method": "r²SCAN", "program": "our DFT code", "energy_above_hull_meV_per_atom": 1, "magnetic_order": "none"}, "notes_on_the_results": {"notes": ["Within 1.5 eV of the Fermi level the density of states, per eV and atom and averaged over about 0.1 eV, is highest (1.35) at the lower end of that range. Within 1.5 eV of the Fermi level it is lowest (0.38) at +1.35 eV."]}, "run_times": {"this_property": ["Our DFT code, r²SCAN single point with density of states (7 atoms, 10×10×10 k-mesh, 18×18×18 k-mesh for the density of states): 66 s on 16 vCPUs (AMD EPYC)."]}}